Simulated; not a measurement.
{"formula": "Zr6MnP2", "space_group": "P-62m", "property": "orbital make-up of the electronic states", "method": {"name": "r²SCAN, with Löwdin's projections of the states", "program": "our DFT code", "known_error": "In our tests on 61 crystals, our DFT code and VASP agreed within 0.05 eV on a centre and 1 point on a share nine times in ten, but another choice of orbitals often changes a share by 10 to 60% of itself, and typically moves a centre by 0.1 eV, or by 0.3 for an early metal's d and 0.7 for a metal's p."}, "notes": ["Our DFT code projects the states on free atoms' orbitals, made orthogonal by Löwdin's method, and our own script averages over energy, so counts and shares are approximate.", "A shell's centre is the mean energy of the middle 80% of its filled states, over all its element's atoms, and its marks are the means around their 10% and 90% points. Its count includes its share of the bonds, so a formally empty shell has one too.", "Energies are from the Fermi level, and states are counted down to −12 eV, or −17 for Zr 4d and P 3p. A shell may have gaps between its marks, so its centre is a mean and needn't be a level. Weight in a distant band can pull a mark far out, and the centre too.", "Densities of states are of both spins, and are converged to about 5%, except beside narrow peaks and in dips. Those at the Fermi level are averaged over about 0.1 eV, so beside a steep edge they take in its tail.", "The rest of the states lies in shells that aren't named, such as most elements' outer s, or in no orbital, as between the atoms. Most metals' empty p shells aren't projected on, so their neighbours' counts and shares take in part of that weight.", "The remaining notes are on the crystal's structure and ground state.", "r²SCAN can give a metal moments that are too large, or that the real one lacks, and can choose the wrong order."], "structure": {"cell": {"a": 7.323, "c": 3.688}, "sites": [["Zr", "3f", 0.418, 0, 0], ["Zr", "3g", 0.7467, 0, 0.5], ["Mn", "1a", 0, 0, 0], ["P", "2d", "1/3", "2/3", 0.5]], "relaxed_in": "r²SCAN", "starting_structure": "a calculated one from the Open Quantum Materials Database"}, "values": {"filled_shells": {"Zr 4d": {"electrons_per_atom": 3.1, "centre_eV": -1.77, "lower_mark_eV": -4.6, "upper_mark_eV": -0.3}, "Mn 3d": {"electrons_per_atom": 5.7, "centre_eV": -2.37, "lower_mark_eV": -3.1, "upper_mark_eV": -0.7}, "P 3p": {"electrons_per_atom": 3.8, "centre_eV": -3.86, "lower_mark_eV": -5.1, "upper_mark_eV": -1.9}}, "states_at_the_fermi_level_per_eV_per_atom": 0.58, "mean_states_per_eV_per_atom_in_ranges_from_the_fermi_level": {"−1.5 to 0 eV": 0.96, "−0.3 to 0 eV": 0.94, "0 to 0.3 eV": 0.59, "0 to 1.5 eV": 0.66}, "shares_at_the_fermi_level_percent": {"Zr 4d": 75, "Mn 3d": 9, "P 3p": 3, "the rest": 13}, "states_at_the_fermi_level_per_eV_per_atom_of_its_element": {"Zr 4d": 0.65, "Mn 3d": 0.49, "P 3p": 0.072}}, "ground_state": {"method": "r²SCAN", "program": "our DFT code", "energy_above_hull_meV_per_atom": 92, "magnetic_order": "antiferromagnetic"}, "notes_on_the_results": {"notes": ["Within 1.5 eV of the Fermi level the density of states, per eV and atom and averaged over about 0.1 eV, is highest (1.29) at −0.90 eV. It stays above half of that from −2.03 to −0.03 eV, which reaches beyond those 1.5 eV. Within 1.5 eV of the Fermi level it is lowest (0.55) at +0.10 eV."]}, "run_times": {"this_property": ["Our DFT code, r²SCAN single point with density of states (18 atoms, 150 k-points, 972-point k-mesh for the density of states, spin-polarised): 1.9 min on 16 vCPUs (AMD EPYC)."]}}